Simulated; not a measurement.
{"formula": "CsMnP", "space_group": "P4/nmm", "property": "band gap and magnetic moments under pressure", "method": {"name": "r²SCAN+rVV10, from cells of slightly less and more volume with the shape and atoms relaxed, at 0 K", "program": "dft", "known_error": "In our tests of r²SCAN on nine mostly stiff crystals without moments, the gap's dE/d ln V was on average 1.0 eV from the measured one and its dE/dP 7 meV per GPa, though a soft crystal's error per GPa can be many times that, and those tests say nothing of a magnet's slopes."}, "notes": ["Its molecules, chains or layers are only weakly bound to one another, so the modulus, and any slope per GPa, is rough.", "The remaining notes are on the crystal's structure and ground state.", "Without a U, the gap in r²SCAN+rVV10 of a compound with moments on an open d shell can be several times too narrow.", "r²SCAN+rVV10 can choose the wrong magnetic order, or give one to a crystal that really has none."], "caution": "The crystal's structure or ground state is in some doubt; see the notes after the results.", "structure": {"origin_choice": 2, "cell": {"a": 4.223, "c": 8.854}, "sites": [["Cs", "2c", 0.25, 0.25, 0.3483], ["Mn", "2a", 0.75, 0.25, 0], ["P", "2c", 0.25, 0.25, 0.8519]], "relaxed_in": "r²SCAN+rVV10", "starting_structure": "a calculated one from the Materials Project"}, "values": {"gap_slope_with_pressure_meV_per_GPa": -130, "gap_slope_with_log_volume_eV": 3.0, "least_direct_gap_slope_with_log_volume_eV": 3.0, "log_moment_slope_with_log_volume": 0.15, "hydrostatic_bulk_modulus_GPa": 23.0}, "ground_state": {"method": "r²SCAN+rVV10", "program": "dft", "energy_above_hull_meV_per_atom": 0, "band_gap_eV": 0.89, "magnetic_order": "antiferromagnetic"}, "notes_on_the_results": {"notes": ["With 2% less and more volume (steps of 0.02 in ln V), and the shape and atoms relaxed, in the same magnetic order, the pressure changes by +0.51 and −0.41 GPa, which is a bulk modulus of 23.0 GPa. Each 1% of volume changes a by 0.16% and c by 0.69%.", "The r²SCAN+rVV10 gap changes by −61 meV when squeezed and by +59 meV when stretched, so dE/d ln V is 3.00 eV and dE/dP is −130.5 meV per GPa.", "The gap stays direct, so the least direct gap has nearly the same slope.", "The integral of the spin density's size, which is 1.47 μB per atom, changes by −0.31% when squeezed and by +0.29% when stretched, so d ln m/d ln V is 0.15.", "The remaining notes are on the crystal's structure and ground state.", "The crystal's relaxation moved far from the starting structure."]}, "run_times": {"this_property": ["r²SCAN+rVV10 relaxation in a fixed cell, 5 runs (24 atoms, 98 k-points, spin-polarised): from 19 s (1 step) to 71 s (4 steps) on 16 vCPUs (Intel Xeon), summing to 3.8 min.", "r²SCAN+rVV10 single point with band energies, 3 runs (24 atoms, 98 k-points, bands at 27 k-points, spin-polarised): 26 to 36 s each on 16 vCPUs (Intel Xeon), summing to 97 s.", "Together these used 86 vCPU-minutes."]}}